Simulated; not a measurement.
{"series": "Loss of iPr-amd from Si(iPr-amd)Z3 as a radical, in the gas", "what_changes": "the ligand Z, which stays", "about": "These values are gathered from the members' own records, and the series may have further members that aren't given here. A pair of members is compared in the methods that have both. The methods disagree on it if two put it in opposite orders, each by more than any stated margin, and it's otherwise too close to tell if one is within that margin. Signs are counted likewise. A percentage is null where the mean size is within the margin. Agreement between methods doesn't show that they're right.", "quantities": [{"quantity": "the reaction's enthalpy at 298 K, in kJ/mol", "methods_and_checks": ["Single points, in Gaussian bases, on PBE0-D3(BJ) structures, with shared vibrational and spin–orbit terms. CCSD(T) is in a triple-zeta basis, with MP2's correction to quadruple zeta. A member may never have been made. The check that follows covers only the members that are marked as within it. On 36 measured main-group bond enthalpies (nearly all to H, halogens or alkyls, and none of them to Ga or In), ωB97M-V is off by a mean of 10 kJ/mol (3.1%), and passes the marks that were set beforehand."], "members": [{"member": "SiH3(iPr-amd) (Z = H)", "ωB97M-V": 385.7, "PBE0-D3(BJ)": 365.1, "r²SCAN-D4": 346.5, "ωB97M(2)": 386.5, "CCSD(T)": 378.8}, {"member": "SiMe3(iPr-amd) (Z = Me)", "ωB97M-V": 394.6, "PBE0-D3(BJ)": 364.7, "r²SCAN-D4": 348.1, "ωB97M(2)": 392.3, "CCSD(T)": 387.0}, {"member": "SiF3(iPr-amd) (Z = F)", "ωB97M-V": 472.5, "PBE0-D3(BJ)": 449.3, "r²SCAN-D4": 433.4, "ωB97M(2)": 466.7, "CCSD(T)": 462.5}, {"member": "SiCl3(iPr-amd) (Z = Cl)", "ωB97M-V": 424.1, "PBE0-D3(BJ)": 401.5, "r²SCAN-D4": 378.0, "ωB97M(2)": 425.8, "CCSD(T)": 418.6}, {"member": "Si(NMe2)3(iPr-amd) (Z = NMe2, dimethylamido)", "ωB97M-V": 415.6, "PBE0-D3(BJ)": 380.8, "r²SCAN-D4": 361.8, "ωB97M(2)": 410.5}, {"member": "Si(OMe)3(iPr-amd) (Z = OMe, methoxo)", "ωB97M-V": 436.8, "PBE0-D3(BJ)": 405.4, "r²SCAN-D4": 388.2, "ωB97M(2)": 430.9, "CCSD(T)": 428.2}], "agreement": {"margin": 4.0, "all methods": {"on_each_member's_sign": {"agree": 6, "disagree": 0}, "on_each_pair's_order": {"agree": 13, "disagree": 0, "too_close_to_tell": 2}}, "PBE0-D3(BJ) against ωB97M-V": {"on_each_member's_sign": {"agree": 6, "disagree": 0}, "on_each_pair's_order": {"agree": 13, "disagree": 0, "too_close_to_tell": 2}, "mean_difference": -27.1, "mean_absolute_difference_as_percent_of_the_mean_size": 6.4, "mean_absolute_difference_in_changes_between_members_as_percent_of_their_mean_size": 18.3}, "r²SCAN-D4 against ωB97M-V": {"on_each_member's_sign": {"agree": 6, "disagree": 0}, "on_each_pair's_order": {"agree": 14, "disagree": 0, "too_close_to_tell": 1}, "mean_difference": -45.6, "mean_absolute_difference_as_percent_of_the_mean_size": 10.8, "mean_absolute_difference_in_changes_between_members_as_percent_of_their_mean_size": 17.9}, "ωB97M(2) against ωB97M-V": {"on_each_member's_sign": {"agree": 6, "disagree": 0}, "on_each_pair's_order": {"agree": 15, "disagree": 0}, "mean_difference": -2.77, "mean_absolute_difference_as_percent_of_the_mean_size": 0.9, "mean_absolute_difference_in_changes_between_members_as_percent_of_their_mean_size": 10.6}, "CCSD(T) against ωB97M-V": {"on_each_member's_sign": {"agree": 5, "disagree": 0}, "on_each_pair's_order": {"agree": 10, "disagree": 0}, "mean_difference": -7.72, "mean_absolute_difference_as_percent_of_the_mean_size": 1.8, "mean_absolute_difference_in_changes_between_members_as_percent_of_their_mean_size": 5.0}}}]}